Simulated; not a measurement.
{"formula": "MnFeF5·2H2O", "space_group": "Imma", "property": "infrared spectrum", "method": {"name": "r²SCAN+U (U = 1.7 eV on Mn and 2.5 eV on Fe), from the harmonic vibrations at Γ and the Born charges, with those charges from Berry phases, and with the electronic permittivity in HSE06", "program": "dft", "known_error": "In our tests of r²SCAN on 200 measured infrared and Raman lines of 41 crystals, half of the frequencies were within 1.6% and nine in ten within 7%, soft ones worst, but no intensity was compared with a measurement; none of those tests was on a magnet."}, "notes": ["In our tests HSE06's electronic permittivity was 5% below the measured one in MnO, and 7 to 25% below PBEsol+U's in four oxides.", "By symmetry, the optical modes are 9Ag + 7B1g + 8B2g + 9B3g, seen in Raman spectra alone; 12B1u + 11B2u + 10B3u, seen in infrared spectra alone; and 9Au, seen in neither.", "Only a few kinds of bond are examined in naming a mode's motion, so it may also stretch others.", "The lines are at their harmonic, transverse frequencies. Stability away from Γ wasn't calculated. Intensities are areas, averaged over directions and for a mole of the formula as it's written. A relative one has the largest as 100, and is null where symmetry forbids the line. Brackets give the direction of the field that is absorbed. Only the main shares of the kinetic energy are given.", "Harmonic stretches of bonds to H lie several per cent above the real ones.", "The remaining notes are on the crystal's structure and ground state.", "In our tests on five chlorides and bromides, the gap in r²SCAN with a U was up to 1.5 eV too narrow. We have tested no fluoride, whose gap may be several eV too narrow.", "r²SCAN+U can choose the wrong magnetic order, or give one to a crystal that really has none."], "caution": "The crystal's structure or ground state is in some doubt; see the notes after the results.", "structure": {"cell": {"a": 7.58, "b": 10.953, "c": 6.614}, "sites": [["Mn", "4a", 0, 0, 0], ["Fe", "4c", 0.25, 0.25, 0.25], ["O", "8h", 0, 0.0678, 0.6948], ["H", "16j", 0.1024, 0.0897, 0.6142], ["F", "4e", 0, 0.25, 0.3269], ["F", "16j", 0.2085, 0.1243, 0.0504]], "relaxed_in": "r²SCAN+U (U = 1.7 eV on Mn and 2.5 eV on Fe)", "starting_structure": "a measured one from the Crystallography Open Database"}, "values": {"infrared_active_lines": 33, "strongest_line_cm-1": 3640, "its_intensity_km_per_mol": 1809, "total_intensity_km_per_mol": 6782, "highest_polar_longitudinal_frequency_cm-1": 3679, "lines": [{"frequency_cm-1": 74, "symmetry": "B1u (∥ c)", "relative_intensity": 0, "raman_active": false, "kinetic_energy": "O 78%", "motion": "shifts H₂O groups"}, {"frequency_cm-1": 84, "symmetry": "B2u (∥ b)", "relative_intensity": 2, "raman_active": false, "kinetic_energy": "O 78%", "motion": "shifts H₂O groups"}, {"frequency_cm-1": 86, "symmetry": "B1g", "relative_intensity": null, "raman_active": true, "kinetic_energy": "F 90%"}, {"frequency_cm-1": 99, "symmetry": "B2u (∥ b)", "relative_intensity": 0, "raman_active": false, "kinetic_energy": "Mn 66%, O 26%"}, {"frequency_cm-1": 99, "symmetry": "B3g", "relative_intensity": null, "raman_active": true, "kinetic_energy": "F 73%, O 25%"}, {"frequency_cm-1": 102, "symmetry": "Au", "relative_intensity": null, "raman_active": false, "kinetic_energy": "Mn 50%, F 29%, Fe 20%"}, {"frequency_cm-1": 107, "symmetry": "B3u (∥ a)", "relative_intensity": 0, "raman_active": false, "kinetic_energy": "F 63%, Fe 35%"}, {"frequency_cm-1": 114, "symmetry": "B1u (∥ c)", "relative_intensity": 0, "raman_active": false, "kinetic_energy": "Mn 49%, F 24%, Fe 15%"}, {"frequency_cm-1": 132, "symmetry": "Au", "relative_intensity": null, "raman_active": false, "kinetic_energy": "F 64%, O 19%"}, {"frequency_cm-1": 135, "symmetry": "Ag", "relative_intensity": null, "raman_active": true, "kinetic_energy": "O 93%", "motion": "shifts H₂O groups"}, {"frequency_cm-1": 135, "symmetry": "B1u (∥ c)", "relative_intensity": 6, "raman_active": false, "kinetic_energy": "Mn 53%, F 30%"}, {"frequency_cm-1": 138, "symmetry": "B3g", "relative_intensity": null, "raman_active": true, "kinetic_energy": "F 88%"}, {"frequency_cm-1": 145, "symmetry": "B3g", "relative_intensity": null, "raman_active": true, "kinetic_energy": "O 60%, F 39%", "motion": "shifts H₂O groups"}, {"frequency_cm-1": 150, "symmetry": "B2u (∥ b)", "relative_intensity": 6, "raman_active": false, "kinetic_energy": "F 69%, Mn 29%"}, {"frequency_cm-1": 151, "symmetry": "B3u (∥ a)", "relative_intensity": 0, "raman_active": false, "kinetic_energy": "Fe 49%, F 17%, O 17%"}, {"frequency_cm-1": 164, "symmetry": "Ag", "relative_intensity": null, "raman_active": true, "kinetic_energy": "F 97%"}, {"frequency_cm-1": 164, "symmetry": "B2g", "relative_intensity": null, "raman_active": true, "kinetic_energy": "O 77%", "motion": "shifts H₂O groups"}, {"frequency_cm-1": 170, "symmetry": "B1u (∥ c)", "relative_intensity": 0, "raman_active": false, "kinetic_energy": "F 74%"}, {"frequency_cm-1": 172, "symmetry": "B2u (∥ b)", "relative_intensity": 2, "raman_active": false, "kinetic_energy": "F 81%"}, {"frequency_cm-1": 178, "symmetry": "B3u (∥ a)", "relative_intensity": 2, "raman_active": false, "kinetic_energy": "F 35%, Mn 24%, Fe 20%"}, {"frequency_cm-1": 178, "symmetry": "Au", "relative_intensity": null, "raman_active": false, "kinetic_energy": "O 49%, F 40%", "motion": "shifts H₂O groups"}, {"frequency_cm-1": 183, "symmetry": "B1g", "relative_intensity": null, "raman_active": true, "kinetic_energy": "O 74%", "motion": "shifts H₂O groups"}, {"frequency_cm-1": 206, "symmetry": "B2g", "relative_intensity": null, "raman_active": true, "kinetic_energy": "F 99%"}, {"frequency_cm-1": 213, "symmetry": "Au", "relative_intensity": null, "raman_active": false, "kinetic_energy": "F 58%, Fe 20%, O 19%"}, {"frequency_cm-1": 220, "symmetry": "B1g", "relative_intensity": null, "raman_active": true, "kinetic_energy": "F 97%"}, {"frequency_cm-1": 235, "symmetry": "B3u (∥ a)", "relative_intensity": 11, "raman_active": false, "kinetic_energy": "F 47%, O 35%"}, {"frequency_cm-1": 240, "symmetry": "B2u (∥ b)", "relative_intensity": 1, "raman_active": false, "kinetic_energy": "F 85%"}, {"frequency_cm-1": 242, "symmetry": "Ag", "relative_intensity": null, "raman_active": true, "kinetic_energy": "F 96%"}, {"frequency_cm-1": 249, "symmetry": "B2g", "relative_intensity": null, "raman_active": true, "kinetic_energy": "F 87%"}, {"frequency_cm-1": 263, "symmetry": "B1u (∥ c)", "relative_intensity": 0, "raman_active": false, "kinetic_energy": "F 93%"}, {"frequency_cm-1": 277, "symmetry": "Ag", "relative_intensity": null, "raman_active": true, "kinetic_energy": "F 81%, O 17%"}, {"frequency_cm-1": 288, "symmetry": "B3g", "relative_intensity": null, "raman_active": true, "kinetic_energy": "F 95%"}, {"frequency_cm-1": 304, "symmetry": "B2u (∥ b)", "relative_intensity": 2, "raman_active": false, "kinetic_energy": "F 33%, Mn 32%, Fe 26%"}, {"frequency_cm-1": 311, "symmetry": "B1u (∥ c)", "relative_intensity": 0, "raman_active": false, "kinetic_energy": "F 37%, Mn 29%, Fe 24%"}, {"frequency_cm-1": 317, "symmetry": "Au", "relative_intensity": null, "raman_active": false, "kinetic_energy": "Mn 42%, F 34%, Fe 22%"}, {"frequency_cm-1": 321, "symmetry": "B3u (∥ a)", "relative_intensity": 13, "raman_active": false, "kinetic_energy": "F 37%, Mn 35%, Fe 26%"}, {"frequency_cm-1": 327, "symmetry": "B3g", "relative_intensity": null, "raman_active": true, "kinetic_energy": "O 77%", "motion": "shifts H₂O groups"}, {"frequency_cm-1": 345, "symmetry": "B1g", "relative_intensity": null, "raman_active": true, "kinetic_energy": "H 58%, F 42%", "motion": "turns H₂O groups"}, {"frequency_cm-1": 352, "symmetry": "B1u (∥ c)", "relative_intensity": 0, "raman_active": false, "kinetic_energy": "Fe 49%, H 19%, O 16%"}, {"frequency_cm-1": 362, "symmetry": "B2u (∥ b)", "relative_intensity": 14, "raman_active": false, "kinetic_energy": "H 42%, O 36%"}, {"frequency_cm-1": 375, "symmetry": "Ag", "relative_intensity": null, "raman_active": true, "kinetic_energy": "O 69%, F 22%", "motion": "shifts H₂O groups"}, {"frequency_cm-1": 384, "symmetry": "B1u (∥ c)", "relative_intensity": 5, "raman_active": false, "kinetic_energy": "O 42%, Fe 29%, Mn 18%"}, {"frequency_cm-1": 391, "symmetry": "B2g", "relative_intensity": null, "raman_active": true, "kinetic_energy": "F 98%", "motion": "stretches Fe–F"}, {"frequency_cm-1": 398, "symmetry": "B1g", "relative_intensity": null, "raman_active": true, "kinetic_energy": "F 58%, H 41%"}, {"frequency_cm-1": 414, "symmetry": "B2u (∥ b)", "relative_intensity": 22, "raman_active": false, "kinetic_energy": "H 50%, O 28%, Mn 15%"}, {"frequency_cm-1": 439, "symmetry": "B3g", "relative_intensity": null, "raman_active": true, "kinetic_energy": "F 91%", "motion": "stretches Fe–F"}, {"frequency_cm-1": 460, "symmetry": "B1u (∥ c)", "relative_intensity": 24, "raman_active": false, "kinetic_energy": "F 69%, Fe 31%", "motion": "stretches Fe–F"}, {"frequency_cm-1": 461, "symmetry": "B3u (∥ a)", "relative_intensity": 21, "raman_active": false, "kinetic_energy": "F 71%, Fe 21%", "motion": "stretches Fe–F"}, {"frequency_cm-1": 467, "symmetry": "B2u (∥ b)", "relative_intensity": 29, "raman_active": false, "kinetic_energy": "F 68%, Fe 31%", "motion": "stretches Fe–F"}, {"frequency_cm-1": 468, "symmetry": "B1u (∥ c)", "relative_intensity": 7, "raman_active": false, "kinetic_energy": "H 73%", "motion": "turns H₂O groups"}, {"frequency_cm-1": 473, "symmetry": "Au", "relative_intensity": null, "raman_active": false, "kinetic_energy": "F 67%, Fe 25%", "motion": "stretches Fe–F"}, {"frequency_cm-1": 474, "symmetry": "B2g", "relative_intensity": null, "raman_active": true, "kinetic_energy": "H 91%", "motion": "turns H₂O groups"}, {"frequency_cm-1": 482, "symmetry": "B3u (∥ a)", "relative_intensity": 2, "raman_active": false, "kinetic_energy": "F 79%", "motion": "stretches Fe–F"}, {"frequency_cm-1": 506, "symmetry": "Ag", "relative_intensity": null, "raman_active": true, "kinetic_energy": "F 98%", "motion": "stretches Fe–F"}, {"frequency_cm-1": 563, "symmetry": "B2g", "relative_intensity": null, "raman_active": true, "kinetic_energy": "F 92%", "motion": "stretches Fe–F"}, {"frequency_cm-1": 578, "symmetry": "B3u (∥ a)", "relative_intensity": 0, "raman_active": false, "kinetic_energy": "H 85%", "motion": "turns H₂O groups"}, {"frequency_cm-1": 585, "symmetry": "Au", "relative_intensity": null, "raman_active": false, "kinetic_energy": "H 94%", "motion": "turns H₂O groups"}, {"frequency_cm-1": 592, "symmetry": "B3u (∥ a)", "relative_intensity": 11, "raman_active": false, "kinetic_energy": "H 92%", "motion": "turns H₂O groups"}, {"frequency_cm-1": 602, "symmetry": "B1g", "relative_intensity": null, "raman_active": true, "kinetic_energy": "H 93%", "motion": "turns H₂O groups"}, {"frequency_cm-1": 614, "symmetry": "B3g", "relative_intensity": null, "raman_active": true, "kinetic_energy": "H 93%", "motion": "turns H₂O groups"}, {"frequency_cm-1": 672, "symmetry": "Au", "relative_intensity": null, "raman_active": false, "kinetic_energy": "H 90%", "motion": "turns H₂O groups"}, {"frequency_cm-1": 677, "symmetry": "B2g", "relative_intensity": null, "raman_active": true, "kinetic_energy": "H 91%", "motion": "turns H₂O groups"}, {"frequency_cm-1": 678, "symmetry": "Ag", "relative_intensity": null, "raman_active": true, "kinetic_energy": "H 94%", "motion": "turns H₂O groups"}, {"frequency_cm-1": 1653, "symmetry": "B3g", "relative_intensity": null, "raman_active": true, "kinetic_energy": "H 92%", "motion": "bends H₂O groups"}, {"frequency_cm-1": 1659, "symmetry": "B1u (∥ c)", "relative_intensity": 12, "raman_active": false, "kinetic_energy": "H 93%", "motion": "bends H₂O groups"}, {"frequency_cm-1": 1687, "symmetry": "B2u (∥ b)", "relative_intensity": 3, "raman_active": false, "kinetic_energy": "H 93%", "motion": "bends H₂O groups"}, {"frequency_cm-1": 1690, "symmetry": "Ag", "relative_intensity": null, "raman_active": true, "kinetic_energy": "H 93%", "motion": "bends H₂O groups"}, {"frequency_cm-1": 3585, "symmetry": "B2u (∥ b)", "relative_intensity": 13, "raman_active": false, "kinetic_energy": "H 96%", "motion": "stretches O–H symmetrically"}, {"frequency_cm-1": 3590, "symmetry": "Ag", "relative_intensity": null, "raman_active": true, "kinetic_energy": "H 96%", "motion": "stretches O–H symmetrically"}, {"frequency_cm-1": 3592, "symmetry": "B1u (∥ c)", "relative_intensity": 64, "raman_active": false, "kinetic_energy": "H 96%", "motion": "stretches O–H symmetrically"}, {"frequency_cm-1": 3602, "symmetry": "B3g", "relative_intensity": null, "raman_active": true, "kinetic_energy": "H 96%", "motion": "stretches O–H symmetrically"}, {"frequency_cm-1": 3633, "symmetry": "B1g", "relative_intensity": null, "raman_active": true, "kinetic_energy": "H 92%", "motion": "stretches O–H antisymmetrically"}, {"frequency_cm-1": 3640, "symmetry": "B3u (∥ a)", "relative_intensity": 100, "raman_active": false, "kinetic_energy": "H 92%", "motion": "stretches O–H antisymmetrically"}, {"frequency_cm-1": 3641, "symmetry": "Au", "relative_intensity": null, "raman_active": false, "kinetic_energy": "H 92%", "motion": "stretches O–H antisymmetrically"}, {"frequency_cm-1": 3642, "symmetry": "B2g", "relative_intensity": null, "raman_active": true, "kinetic_energy": "H 92%", "motion": "stretches O–H antisymmetrically"}]}, "ground_state": {"method": "r²SCAN+U", "program": "dft", "energy_above_hull_meV_per_atom": 0, "magnetic_order": "ferrimagnetic"}, "notes_on_the_results": {"notes": ["The Born charges, as means over directions and each element's atoms, are 2.35 for Mn, 3.61 for Fe, −0.98 for O, 0.53 for H and −1.22 for F. A line's dipole needn't follow from the mean Born charges, since their principal values run from 0.32 to 0.88 for H and from −2.35 to −0.63 for F.", "The remaining notes are on the crystal's structure and ground state.", "A non-collinear magnetic order, of which none was calculated, is likely to be lower."]}, "run_times": {"this_property": ["r²SCAN+U finite-difference Γ-point phonons with their ground state (26 atoms, 72 k-points, spin-polarised): 5.2 min on 16 vCPUs (AMD EPYC).", "r²SCAN+U single point with Berry-phase polarisation, 24 runs (26 atoms, 5×5×5 k-mesh, spin-polarised): 12 to 43 s each on 16 vCPUs (AMD EPYC), summing to 12 min.", "HSE06 single point (26 atoms, 16 k-points, spin-polarised): 29 s on 16 vCPUs (AMD EPYC).", "HSE06 DFPT permittivity and Born charges with their ground state (26 atoms, 16 k-points, further k-points of its own for the field's response, spin-polarised): 2.5 min on 32 vCPUs (AMD EPYC).", "Together these used 6.1 vCPU-hours."]}}